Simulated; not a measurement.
{"formula": "MnBr2", "space_group": "P-3m1", "property": "relaxed structure and ground state", "method": {"name": "PBE+D3", "program": "dft", "in_general": "The crystal is relaxed with density functional theory in a plane-wave PAW code, using PBE+D3, with spin. That is PBE, a GGA functional, with the D3(BJ) correction for dispersion forces. DFT starts from a learned potential's guess (PET-MAD or PET-OMat) where that lies near the starting structure, and from the starting structure too where the guess goes far. A few collinear magnetic orders are tried wherever a moment survives, and the relaxation keeps the starting symmetry unless such an order lowers it. All this is at 0 K, for perfectly ordered crystals, without zero-point energy, spin–orbit coupling or a Hubbard U."}, "caution": "Some of these results are doubtful; see the notes after them.", "structure": {"cell": {"a": 3.805, "c": 6.215}, "sites": [["Mn", "1a", 0, 0, 0], ["Br", "2d", "1/3", "2/3", 0.2443]], "relaxed_in": "PBE+D3", "starting_structure": "a calculated one from the Materials Project", "before_relaxation": {"space_group": "P-3m1", "cell": {"a": 3.871, "c": 6.483}, "sites": [["Mn", "1a", 0, 0, 0], ["Br", "2d", "1/3", "2/3", 0.2321]]}}, "values": {"volume_Å3_per_atom": 25.97, "density_g_per_cm3": 4.58, "formation_energy_eV_per_atom": -0.826, "band_gap_eV": 1.91, "least_direct_gap_eV": 1.93, "magnetic_order": "antiferromagnetic", "net_spin_moment_μB_per_formula_unit": 0.0, "largest_atomic_spin_moment_μB": 4.36}, "notes_on_the_results": {"notes": ["Relaxed MnBr₂: space group P-3m1, 3 atoms in the primitive cell, 25.97 Å³ per atom, 4.58 g/cm³", "Neighbours: Mn has 6 Br at 2.67 Å [MnBr₆ octahedron]. Br has 3 Mn at 2.67 Å. The shortest Mn–Mn distance is 3.80 Å.", "The strongest bonds, judged by their lengths, form layers, and the shortest contact between those is Br–Br at 3.86 Å.", "DFT ends in this structure both from the starting structure and from a learned potential's guess.", "Formation energy: −0.826 eV per atom, from antiferromagnetic γ-Mn (space group I4/mmm, not its usual form) and solid Br₂ (space group Cmce).", "D3's coefficients for Mn aren't steady in this crystal. As its lengths go from 85% to 102%, their change moves D3's energy by 97 meV per atom, by the program s-dftd3. In our tests of HSE06+D3, crystals in which it moved by over 8 meV per atom typically came out 2% larger in volume than in r²SCAN+rVV10, and others 3% smaller. So this cell and its energy may be false.", "Magnetism: antiferromagnetic, with no net moment. Spins are opposed in 2/3 of the Mn–Mn pairs at 3.80 Å. The moments within atomic spheres, whose radii are about 0.4 of each atom's shortest bond and so grow with it, are Mn ±4.36, Br ±0.03 μB.", "This is the lowest state found from six collinear starts. On the structure relaxed from parallel spins, rougher runs with fewer k-points give the states these energies in meV per Mn, by the share of Mn–Mn pairs that are opposed: this order (2/3 at 3.82 Å, all at 6.22 Å and 1/3 at 6.62 Å), −22; 2/3 at 3.82 Å, none at 6.22 Å and 1/3 at 6.62 Å, −22; 2/3 at 3.82 Å, none at 6.22 Å and 2/3 at 6.62 Å, −21; 2/3 at 3.82 Å, all at 6.22 Å and 2/3 at 6.62 Å, −20; parallel, 0. With each relaxed and with the full k-points, this state lies 24 meV per Mn below parallel spins. The list leaves out further states, from −4.1 up.", "By our own fit to the orders' energies, the Mn–Mn pairs at 3.82 Å favour opposed spins, yet this order has 1/3 of them parallel. So a non-collinear order, which this search leaves out, is likely to be lower.", "This order shifts atoms by up to 0.03 Å, which is averaged out in the structure above. Before that averaging, Mn has 6 Br (2 at 2.66, 2 at 2.67 and 2 at 2.69 Å).", "Band gap (PBE+D3): 1.91 eV, indirect. The least direct gap is 1.93 eV. That is in the zone of the magnetic cell, which is 4 times as large as the crystal's primitive cell and folds its bands."], "on_the_method": {"caveats": ["D3's coefficients for Mn aren't steady in this crystal. As its lengths go from 85% to 102%, their change moves D3's energy by 97 meV per atom, by the program s-dftd3. In our tests of HSE06+D3, crystals in which it moved by over 8 meV per atom typically came out 2% larger in volume than in r²SCAN+rVV10, and others 3% smaller. So this cell and its energy may be false.", "D3's coefficients change steeply with this crystal's size, which may have given it a false cell, energy, modulus or magnetic order."]}}, "run_times": {"this_calculation": ["PBE+D3 single point, 10 runs (spin-polarised): from 3 s (3 atoms, 144 k-points) to 7 s (12 atoms, 48 k-points, light settings) on 4 vCPUs, summing to 45 s.", "PBE+D3 relaxation, 4 runs (3 atoms, spin-polarised): from 4 s (144 k-points, 2 steps) to 9 s (576 k-points, 4 steps) on 4 vCPUs (AMD EPYC), summing to 23 s.", "PBE+D3 relaxation, 3 runs (spin-polarised): from 5 s (12 atoms, 30 k-points, 6 steps) to 19 s (6 atoms, 288 k-points, 6 steps) on 16 vCPUs (AMD EPYC), summing to 32 s.", "PBE+D3 single point with band energies, 3 runs (12 atoms, 144 k-points, spin-polarised): from 8 s (bands at 11 k-points) to 13 s (bands at 77 k-points) on 16 vCPUs, summing to 33 s.", "s-dftd3, D3 dispersion energies at several volumes (3 atoms): 1 s on 4 vCPUs (Intel Xeon).", "Together these used 22 vCPU-minutes."]}}